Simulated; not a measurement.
{"formula": "Cu3VSe2S2", "space_group": "Cmm2", "property": "Seebeck coefficient against doping and temperature", "of": {"carriers": "holes"}, "method": {"name": "Boltzmann equation at a constant relaxation time, on HSE06's bands with spin–orbit coupling, as our own script fitted them to its levels and r²SCAN's", "program": "The DFT code and BoltzTraP2 26.3.1", "known_error": "In our only tests with gaps over 1 eV in r²SCAN, on three oxides and TiCoSb, whose gaps reach 2.2 eV, it fell short of all 14 measured coefficients, typically by a third."}, "notes": ["BoltzTraP2 interpolated the bands from 253 k-points that symmetry leaves distinct, and misses further points near the edges by about 1 meV.", "Each mass is that of one parabolic band with as many holes and the same conductivity or Seebeck coefficient.", "The values without an axis are for grains of all orientations side by side.", "While one sign of carrier conducts, the coefficient depends on how the relaxation time changes with energy, and not on its length. The second set of values has scattering in proportion to the density of states, which in doped crystals missed measurements by more, nearly always falling short, and sometimes had the wrong sign.", "Doping only moves the Fermi level in the static crystal's bands, which is crude at 10²¹ per cm³. Phonon drag and polarons are left out, and whether the crystal can be so doped or so heated isn't calculated.", "The remaining notes are on the crystal's structure and ground state.", "r²SCAN puts Cu's and Ag's filled d levels too high, so such a compound's gap is typically 0.6 to 1.1 eV too narrow, and can close."], "caution": "Some of these results are doubtful; see the notes after them.", "structure": {"cell": {"a": 7.615, "b": 7.886, "c": 5.475}, "sites": [["Cu", "2a", 0, 0, 0], ["Cu", "4c", 0.25, 0.25, 0.4821], ["V", "2a", 0, 0, 0.4928], ["Se", "4d", 0.2524, 0, 0.7372], ["S", "4e", 0, 0.2274, 0.258]], "relaxed_in": "r²SCAN", "starting_structure": "a calculated one from the Materials Project"}, "values": {"net_doping_per_cm3": [1e+18, 1e+19, 1e+20, 1e+21], "seebeck_coefficient_microvolt_per_K": {"300 K": [455, 266, 141, 69], "600 K": [623, 428, 252, 116], "900 K": [706, 508, 318, 147]}, "seebeck_coefficient_with_scattering_by_density_of_states_microvolt_per_K": {"300 K": [370, 177, 37, 33], "600 K": [487, 292, 122, 60], "900 K": [574, 378, 195, 82]}, "seebeck_coefficient_by_axis_microvolt_per_K": {"a": {"300 K": [455, 266, 134, 66], "600 K": [614, 419, 244, 111], "900 K": [697, 500, 309, 142]}, "b": {"300 K": [470, 283, 154, 69], "600 K": [638, 442, 263, 116], "900 K": [714, 516, 323, 148]}, "c": {"300 K": [441, 252, 133, 72], "600 K": [616, 421, 251, 120], "900 K": [707, 510, 320, 152]}}, "conductivity_over_relaxation_time_1e18_per_ohm_m_s": {"300 K": [0.042, 0.41, 3.5, 31], "600 K": [0.035, 0.35, 3.3, 30], "900 K": [0.031, 0.31, 3.0, 28]}, "conductivity_over_relaxation_time_by_axis_1e18_per_ohm_m_s": {"a": {"300 K": [0.047, 0.46, 3.9, 30], "600 K": [0.037, 0.37, 3.5, 29], "900 K": [0.032, 0.32, 3.1, 27]}, "b": {"300 K": [0.037, 0.36, 3.5, 34], "600 K": [0.035, 0.35, 3.5, 33], "900 K": [0.033, 0.33, 3.3, 31]}, "c": {"300 K": [0.043, 0.41, 3.2, 28], "600 K": [0.032, 0.32, 3.0, 27], "900 K": [0.028, 0.28, 2.8, 26]}}, "undoped_seebeck_coefficient_microvolt_per_K": {"900 K": 660}, "undoped_seebeck_coefficient_with_scattering_by_density_of_states_microvolt_per_K": {"900 K": 948}, "undoped_seebeck_coefficient_by_axis_microvolt_per_K": {"a": {"900 K": 648}, "b": {"900 K": 695}, "c": {"900 K": 635}}, "undoped_conductivity_over_relaxation_time_1e18_per_ohm_m_s": {"900 K": 0.00022}, "undoped_conductivity_over_relaxation_time_by_axis_1e18_per_ohm_m_s": {"a": {"900 K": 0.00023}, "b": {"900 K": 0.00023}, "c": {"900 K": 0.0002}}, "undoped_carriers_of_each_sign_per_cm3": {"900 K": 5600000000000000.0}, "fermi_level_below_the_valence_band_top_eV": {"300 K": [-0.07, 0.0, 0.09, 0.25], "600 K": [-0.21, -0.09, 0.04, 0.23], "900 K": [-0.4, -0.22, -0.03, 0.2]}, "conductivity_mass_in_electron_masses": {"300 K": [0.67, 0.69, 0.8, 0.92], "600 K": [0.81, 0.81, 0.85, 0.95], "900 K": [0.91, 0.91, 0.92, 1.0]}, "seebeck_mass_in_electron_masses": {"300 K": [0.74, 0.78, 1.2, 2.4], "600 K": [1.4, 1.4, 1.6, 2.2], "900 K": [1.7, 1.7, 1.8, 2.0]}, "highest_power_factor_over_relaxation_time_1e10_W_per_m_K2_s": {"300 K": 15, "600 K": 40, "900 K": 60}, "doping_at_that_power_factor_per_cm3": {"300 K": 1e+21, "600 K": 9e+20, "900 K": 9e+20}, "seebeck_coefficient_at_that_power_factor_microvolt_per_K": {"300 K": 70, "600 K": 123, "900 K": 153}, "with_a_coefficient_of_at_least_100_microvolt_per_K": {"highest_power_factor_over_relaxation_time_1e10_W_per_m_K2_s": {"300 K": 12}, "doping_at_that_power_factor_per_cm3": {"300 K": 4e+20}, "seebeck_coefficient_at_that_power_factor_microvolt_per_K": {"300 K": 100}}, "gap_of_these_bands_eV": 1.77}, "ground_state": {"method": "r²SCAN", "program": "dft", "energy_above_hull_meV_per_atom": 0, "magnetic_order": "none"}, "notes_on_the_results": {"notes": ["The bands are r²SCAN's, corrected by a fit to HSE06's own levels at 50 k-points. Near the edges the fit misses a point that is left out of it by about 18 meV, on average.", "The bands have a gap of 1.77 eV, against a gap of 1.02 eV in r²SCAN with spin–orbit coupling.", "Within 0.3 eV of their top, the valence bands have maxima at the zone-boundary point k = (0, 1, 0.5) (one valley), at the zone-boundary point k = (0, 1, 0.5) (one valley, 0.10 eV lower) and at the zone-boundary point k = (0, 1, 0.5) (one valley, 0.15 eV lower). Here k is in the reciprocal axes of the conventional cell. Near the conduction band's bottom the fit misses one of HSE06's own levels by 68 meV. Valleys with a barrier of under 15 meV between them count as one.", "The undoped values hang on the gap, and the coefficient above all on the assumption that electrons and holes have the same relaxation time. At 900 K they hold only for a perfect crystal, since a real one's defects can outnumber so few carriers. At 900 K the coefficient can be tens of μV/K off, since the sums count no state over 18 kT from the Fermi level. At 300 and 600 K the gap is too wide for the sums to give them.", "The highest power factor is sought among the dopings of 10¹⁷ to 10²¹ per cm³ that give the coefficient the carriers' own sign, and leave the Fermi level within 0.5 eV of the gap. At 300 K its coefficient is under 100 μV/K in size, so the carriers' own conduction of heat would leave a poor thermoelectric."]}, "run_times": {"this_property": ["r²SCAN+SOC single point with band energies, 5 runs (8 atoms, 54 k-points): from 21 s (bands at 48 k-points) to 43 s (bands at 85 k-points) on 16 vCPUs (Intel Xeon), summing to 2.5 min.", "r²SCAN+SOC single point with band energies, 2 runs (8 atoms, 54 k-points): 27 s (bands at 3 k-points) and 47 s (bands at 8 k-points) on 4 vCPUs (Intel Xeon).", "Gaussian-process model of a hybrid's correction to the bands, 4 runs: 2 to 3 s each on 4 vCPUs, summing to 10 s.", "HSE06+SOC single point with band energies, 3 runs (8 atoms, 3×3×3 k-mesh, light settings): from 2.1 min (bands at 18 k-points) to 2.3 min (bands at 12 k-points) on 16 vCPUs (Intel Xeon), summing to 6.5 min.", "BoltzTraP2, band interpolation and Boltzmann transport (8 atoms, 16 bands, 253 irreducible k-points): 8 s on 4 vCPUs (Intel Xeon).", "BoltzTraP2, band interpolation and search for valleys (8 atoms, 16 bands, 253 irreducible k-points): 3 s on 4 vCPUs (Intel Xeon).", "Together these used 2.5 vCPU-hours."]}}